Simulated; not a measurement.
{"formula": "C22H16Cl2CuN8O8", "space_group": "P-1", "property": "effective masses", "method": {"name": "r²SCAN+rVV10 without spin–orbit coupling or phonons, as the bare bands' conductivity masses, averaged over each edge's carriers at 300 K", "program": "The DFT code and BoltzTraP2 26.3.1"}, "notes": ["A carrier's mass is the harmonic mean over directions.", "The distance to the next band is the least at one k-point, among the states within 0.1 eV of the edge.", "A density-of-states mass is that of one band with both spins which would hold as many carriers.", "The moments are held in their order, which a real crystal may have lost at 300 K. Another order, even of nearly the same energy, can halve or double a heavy mass.", "Values are capped at 50 mₑ. A heavier mass is only rough, and the interpolation's noise can make it far too light.", "Coordinates of k are in the reciprocal axes of the conventional cell.", "The remaining notes are on the crystal's structure and ground state.", "Without a U, the gap in r²SCAN+rVV10 of a compound with moments on an open d shell can be several times too narrow.", "r²SCAN+rVV10 can choose the wrong magnetic order, or give one to a crystal that really has none."], "caution": "Some of these results are doubtful; see the notes after them.", "structure": {"cell": {"a": 7.329, "b": 8.921, "c": 9.683, "alpha": 93.07, "beta": 108.46, "gamma": 103.46}, "sites": [["Cu", "1a", 0, 0, 0], ["C", "2i", 0.049, 0.8092, 0.2329], ["C", "2i", 0.1354, 0.7431, 0.3551], ["C", "2i", 0.1615, 0.219, 0.8459], ["C", "2i", 0.2877, 0.5202, 0.1269], ["C", "2i", 0.3174, 0.6252, 0.0334], ["C", "2i", 0.3584, 0.4208, 0.7373], ["C", "2i", 0.3416, 0.7829, 0.4166], ["C", "2i", 0.3585, 0.9488, 0.2332], ["C", "2i", 0.4551, 0.8859, 0.3548], ["C", "2i", 0.4513, 0.4975, 0.2417], ["C", "2i", 0.4866, 0.2905, 0.9453], ["O", "2i", 0.0061, 0.2124, 0.1686], ["O", "2i", 0.032, 0.633, 0.642], ["O", "2i", 0.145, 0.9085, 0.6683], ["O", "2i", 0.2013, 0.2157, 0.4169], ["N", "2i", 0.1603, 0.9116, 0.1731], ["N", "2i", 0.221, 0.1437, 0.9594], ["N", "2i", 0.3276, 0.3149, 0.8313], ["N", "2i", 0.4191, 0.1852, 0.0218], ["H", "2i", 0.0471, 0.6632, 0.4036], ["H", "2i", 0.1396, 0.4517, 0.1149], ["H", "2i", 0.1987, 0.6486, 0.9444], ["H", "2i", 0.2301, 0.4351, 0.6518], ["H", "2i", 0.3839, 0.0805, 0.6001], ["H", "2i", 0.4129, 0.7344, 0.5132], ["H", "2i", 0.4413, 0.0313, 0.1822], ["H", "2i", 0.4249, 0.4131, 0.3142], ["Cl", "2i", 0.007, 0.2206, 0.3204]], "relaxed_in": "r²SCAN+rVV10", "starting_structure": "a measured one from the Crystallography Open Database"}, "values": {"electron_mass_mₑ": "over 50", "electron_masses_by_direction_mₑ": {"at 8° from [101]": "over 50", "at 18° from [110]": "over 50", "at 18° from [011]": "over 50"}, "electron_density_of_states_mass_mₑ": 16, "effective_density_of_conduction_states_at_300_K_per_cm3": 1.6e+21, "conduction_bottom_at": "zone-boundary point k = (0, 0.5, −0.5)", "distance_to_the_next_conduction_band_of_its_spin_eV": 0.68, "distance_to_the_conduction_bottom_of_the_other_spin_eV": 0.64, "hole_mass_mₑ": "over 50", "hole_masses_by_direction_mₑ": {"at 5° from the normal to the bc plane": 25, "at 5° from [011]": "over 50", "at 3° from [01−1]": "over 50"}, "hole_density_of_states_mass_mₑ": 15, "effective_density_of_valence_states_at_300_K_per_cm3": 1.5e+21, "valence_top_at": "zone-boundary point k = (0.5, 0, −0.5)", "distance_to_the_next_valence_band_of_its_spin_eV": 0.05, "distance_to_the_valence_top_of_the_other_spin_eV": 0.02}, "ground_state": {"method": "r²SCAN+rVV10", "program": "dft", "energy_above_hull_meV_per_atom": 538, "magnetic_order": "ferromagnetic", "kind_of_order_is_decided_in_this_method": false}, "notes_on_the_results": {"notes": ["Electrons, whose edge lies at the zone-boundary point k = (0, 0.5, −0.5): 3800 mₑ at 8° from [101], 4500 at 18° from [110] and 22000 at 18° from [011], with a harmonic mean of 5600. Their density-of-states mass, that of one band with both spins which would hold as many carriers as all their valleys do, is 15.7 mₑ. At the edge's own wavevector, the next band of its spin lies 0.78 eV higher. Among the states within 0.1 eV of the edge, that vertical distance falls to about 0.68 eV. The other spin's edge lies about 0.64 eV higher.", "Holes, whose edge lies at the zone-boundary point k = (0.5, 0, −0.5): 24.6 mₑ at 5° from the normal to the bc plane, 120 at 5° from [011] and 540 at 3° from [01−1], with a harmonic mean of 59. Their density-of-states mass, that of one band with both spins which would hold as many carriers as all their valleys do, is 15.0 mₑ. At the edge's own wavevector, the next band of its spin lies 0.12 eV lower. Among the states within 0.1 eV of the edge, that vertical distance falls to about 0.05 eV. The other spin's edge lies about 0.02 eV lower.", "HSE06 puts the conduction bottom at zone-boundary point k = (0, 0.5, 0), so the electrons' masses may differ from these.", "HSE06 puts the valence top at zone-boundary point k = (0.5, 0, 0), so the holes' masses may differ from these.", "The gap of these bands, 1.85 eV, is well under HSE06's, 3.20, but HSE06 can overstate the gaps of such compounds, so either may be the nearer.", "The remaining notes are on the crystal's structure and ground state.", "The magnetic order is undecided, since the lowest states are too close to rank with confidence. The spins lie 7.3 Å or more apart and hardly couple, so they would be paramagnetic at all but the lowest temperatures."], "on_the_method": {"known_error": "We have no test on magnets or on crystals of molecules or on bands as narrow as its electrons' and holes', whose masses depend strongly on the functional, and whose real carriers often hop as small polarons."}}, "run_times": {"this_property": ["r²SCAN+rVV10 single point with band energies, 6 runs (57 atoms, 80 k-points, spin-polarised): from 37 s (bands at 1 k-point) to 4.0 min (bands at 320 k-points) on 16 vCPUs, summing to 10 min.", "BoltzTraP2, band interpolation and Boltzmann transport (57 atoms, 7 bands, 573 irreducible k-points): 14 s on 4 vCPUs (AMD EPYC).", "Together these used 2.7 vCPU-hours."]}}